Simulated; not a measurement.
{"formula": "Hf3Zn2Al", "space_group": "P4/mmm", "property": "plasma frequency and Fermi velocity", "method": {"name": "r²SCAN", "program": "The DFT code and BoltzTraP2 26.3.1", "known_error": "In our tests on 28 metals, its plasma frequencies missed the measured ones by 13% in the median and were mostly too high, most of all in the magnets Fe and FeSn, at 1.7 and 2.6 times the measured."}, "notes": ["BoltzTraP2 interpolated the bands from 1144 irreducible k-points. The sums over the Fermi surface are at 300 K, without spin–orbit coupling. The plasma frequency is Drude's, unscreened. All electrons are taken to have one mean free path λ, which isn't calculated. Correlations that make electrons heavier are left out."], "structure": {"cell": {"a": 3.067, "c": 11.463}, "sites": [["Hf", "1a", 0, 0, 0], ["Hf", "2g", 0, 0, 0.3273], ["Zn", "2h", 0.5, 0.5, 0.1623], ["Al", "1d", 0.5, 0.5, 0.5]], "relaxed_in": "r²SCAN", "starting_structure": "a calculated one from the Alexandria database"}, "values": {"plasma_frequency_eV": 3.75, "rms_fermi_velocity_1e5_m_per_s": 4.31, "resistivity_times_mean_free_path_1e-16_ohm_m2": 15.9, "lowest_plasma_frequency_eV": 2.42, "highest_plasma_frequency_eV": 4.27, "resistivity_times_mean_free_path_along_best_axis_1e-16_ohm_m2": 12.2, "resistivity_times_mean_free_path_along_worst_axis_1e-16_ohm_m2": 41.4}, "ground_state": {"method": "r²SCAN", "program": "dft", "energy_above_hull_meV_per_atom": 70, "magnetic_order": "none"}, "notes_on_the_results": {"notes": ["The plasma frequency is 4.27 eV in the ab plane and 2.42 along c, with a root mean square of 3.75. On their own k-mesh, these sums have 0.52 states per eV and atom at the Fermi level.", "The resistivity times λ is 12.2 × 10⁻¹⁶ Ω m² in the ab plane and 41.4 along c, with a harmonic mean of 15.9."]}, "run_times": {"this_property": ["r²SCAN single point with band energies, 5 runs (6 atoms, 392 k-points): from 15 s (bands at 84 k-points) to 37 s (bands at 320 k-points) on 4 vCPUs (AMD EPYC), summing to 2.2 min.", "r²SCAN single point with band energies, 2 runs (6 atoms, 392 k-points): 11 s (bands at 459 k-points) and 17 s (bands at 1,144 k-points) on 16 vCPUs (AMD EPYC).", "BoltzTraP2, band interpolation and Boltzmann transport, 4 runs (6 atoms, 5 bands): from 7 s (459 irreducible k-points) to 14 s (1,144 irreducible k-points) on 4 vCPUs (Intel Xeon), summing to 38 s.", "Together these used 19 vCPU-minutes."]}}